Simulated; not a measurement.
{"formula": "CaNi5Sb3", "space_group": "Cmcm", "property": "electric field gradients and quadrupole couplings", "method": {"name": "r²SCAN", "program": "our DFT code", "known_error": "In our tests on 74 crystals, 83 quadrupole couplings of various elements lay typically 10% from the measured ones, and within 25% four times in five, though small ones can be far off."}, "notes": ["The gradients are for atoms at rest. Vzz is the tensor's principal value of largest size. A coupling is the size of eQVzz/h, for the isotope's tabulated quadrupole moment Q (Stone, IAEA, INDC(NDS)-0833, 2021). A site's number counts its element's sites in the structure's order.", "Spin–orbit coupling is left out, which can move the gradients at and beside Sb. In our tests it moved some heavy elements' by next to nothing, and Bi's in Bi₂Se₃ by over half."], "caution": "Some of these results are doubtful; see the notes after them.", "structure": {"cell": {"a": 3.96, "b": 12.837, "c": 12.256}, "sites": [["Ca", "4c", 0, 0.1821, 0.25], ["Ni", "4a", 0, 0, 0], ["Ni", "8f", 0, 0.1854, 0.5675], ["Ni", "8f", 0, 0.455, 0.1425], ["Sb", "4c", 0, 0.8975, 0.25], ["Sb", "8f", 0, 0.3745, 0.5468]], "relaxed_in": "r²SCAN", "starting_structure": "a calculated one from the Alexandria database"}, "values": {"sites": {"Ca": {"Vzz_1e21_V_per_m2": 0.56, "asymmetry": 0.5, "isotope": "43Ca", "quadrupole_coupling_size_MHz": 0.554, "highest_NQR_line_MHz": 0.116}, "Ni1": {"Vzz_1e21_V_per_m2": -2.77, "asymmetry": 0.87, "isotope": "61Ni", "quadrupole_coupling_size_MHz": 10.8, "highest_NQR_line_MHz": 6.07}, "Ni2": {"Vzz_1e21_V_per_m2": 1.73, "asymmetry": 0.13, "isotope": "61Ni", "quadrupole_coupling_size_MHz": 6.79, "highest_NQR_line_MHz": 3.4}, "Ni3": {"Vzz_1e21_V_per_m2": 0.49, "asymmetry": 0.24, "isotope": "61Ni", "quadrupole_coupling_size_MHz": 1.9, "highest_NQR_line_MHz": 0.961}, "Sb1": {"Vzz_1e21_V_per_m2": 9.65, "asymmetry": 0.86, "Vzz_axis": "along b", "isotope": "121Sb", "quadrupole_coupling_size_MHz": 127, "highest_NQR_line_MHz": 34.3}, "Sb2": {"Vzz_1e21_V_per_m2": -4.6, "asymmetry": 0.53, "Vzz_axis": "towards a neighbouring Ni", "isotope": "121Sb", "quadrupole_coupling_size_MHz": 60.4, "highest_NQR_line_MHz": 17.3}}}, "ground_state": {"method": "r²SCAN", "program": "our DFT code", "energy_above_hull_meV_per_atom": 29, "magnetic_order": "none"}, "notes_on_the_results": {"notes": ["By Löwdin's projections, Sb1's p orbital along the axis of Vzz holds 1.27 electrons, and the two across it 1.27 each on average; Sb2's p orbital along the axis of Vzz holds 1.27 electrons, and the two across it 1.28 each on average. These counts move charge from anions to cations, so they compare only between sites with like neighbours, and to about 0.03 electron. In our tests an imbalance of under 0.2 electron followed the gradient poorly.", "The gradient at Ni1, Ni2 and Ni3 is less sure than the known error says. In our repeats of gradients over 0.3 × 10²¹ V/m² that passed our other checks, our DFT code's and VASP's sizes differed by over a quarter at 17 of 48 sites of Ni and 12 of 44 of Ir, against 4% of all others.", "At Ca, Ni1, Ni2 and Ni3, a coarser mesh of k-points may change the gradient by up to a quarter, or by 0.04 × 10²¹ V/m² where it is small.", "Where the asymmetry is near 1, Vzz's sign and axis say little."]}, "run_times": {"this_property": ["Our DFT code, r²SCAN single point with electric field gradients, 2 runs (18 atoms): 17 s (324 k-points) and 35 s (640 k-points) on 16 vCPUs (AMD EPYC).", "Our DFT code, r²SCAN single point (18 atoms, 324 k-points): 52 s on 16 vCPUs (Intel Xeon).", "Together these used 28 vCPU-minutes."]}}